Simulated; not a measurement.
{"material": "amorphous In₉₁Si₉ oxide", "family": "amorphous oxide semiconductors", "design": {"base": "In", "second": "Si", "second_percent": 9, "third": null, "third_percent": 0, "fourth": null, "fourth_percent": 0}, "nominal_atomic_percent": {"In": 35.76, "O": 60.71, "Si": 3.54}, "method": "The learned potential PET-MAD-S 1.6 cooled 6 melts of about 100 atoms (starting temperature 3300 to 3500 K) at 73 to 220 K/ps, with its pressure corrected to DFT's, to 45% of their starting temperature, and then to 300 K in a few ps. r²SCAN+rVV10 then relaxed each glass's atoms and volume at 0 K. Springs kept the hot anions from pairing. So fast a quench leaves more disorder than a real glass has, and the composition may really crystallise or unmix. VASP then calculated the cells in r²SCAN+rVV10 at one k-point, without spin. A cell counts as relaxed if no force is over 0.15 eV/Å. A learned potential proposes how the ions follow a strain or a field, and directions in which it slides are pinned. That can leave one cell's modulus a fifth too high. The moduli are Voigt's averages, an upper bound. Neighbours are counted within 1.32 times the cation's usual distance to its three nearest anions, and their means are over the cations. The mean bond length averages each kind of bond's median. The formation energy is from the elements' crystals and molecules, whose runs had their own cutoff and k-meshes, with no correction. The electrons' responses are plain r²SCAN's. ε∞ is from our DFT code, by perturbation theory on a 3×3×3 mesh, with the cells as VASP had relaxed them. The ions' part of κ is VASP's, with Born charges from a finite field at one k-point. The spectrum is VASP's, of independent electrons on a 3×3×3 mesh, with the empty bands raised by HSE06's shift. Tauc's line is fitted where α is 30,000 to 200,000 per cm, and no gap is given where it ends well below the cells' lowest transitions. The index is at 633 nm, from our DFT code's ε∞, with that spectrum's dispersion.", "check_against_measurements": {"summary": "Against measurements on dense films and bulk glasses of oxides and oxynitrides, this method's mean error, and its root-mean-square error in a change, were: density 1% low and 5% (45 cases); Young's modulus 18% low and 21% (29 cases); index 1% high and 3% (34 cases); dielectric constant κ 3% low and 37% (76 cases); Tauc gap 13% low and 23% (31 cases, and 1 with no value). Over amorphous materials of all sorts, they were 1% high and 2% for 50 bond lengths, and 1% high and 13% for 53 coordination numbers. No formation energy or thermal conductivity was compared. Those cases had ε∞ from VASP's finite field at one k-point, so the index and κ with our DFT code's ε∞ haven't been compared with measurements.", "properties": {"density": {"bar": "met", "least_change_taken_as_resolved": "12%"}, "Young's modulus": {"bar": "missed, with an error in a change of 21% (23% among films), against a bar of 11% and 64% for predicting no change", "least_change_taken_as_resolved": "26%"}, "refractive index": {"bar": "missed, with an error in a change of 4.1% among films, against a bar of 3.5% and 19% for predicting no change", "least_change_taken_as_resolved": "7%"}, "dielectric constant κ": {"bar": "missed, with an error in a change of 37% (45% among films), against a bar of 15% and 90% for predicting no change", "least_change_taken_as_resolved": "57%"}, "mean bond length": {"bar": "missed, with an error in a change of 2.7% among films, against a bar of 2% and 22% for predicting no change", "least_change_taken_as_resolved": "4%"}, "mean coordination number": {"bar": "missed, with an error in a change of 13% (15% among films), against a bar of 10% and 69% for predicting no change", "least_change_taken_as_resolved": "17%"}}}, "density_g_per_cm3": {"mean": 6.52, "standard_error": 0.041, "cells": 6}, "youngs_modulus_gpa": {"mean": 104.466, "standard_error": 1.391, "cells": 5}, "refractive_index": {"mean": 2.145, "standard_error": 0.007, "cells": 4}, "static_dielectric_constant": {"mean": 15.934, "standard_error": 0.597, "cells": 4}, "mean_coordination": {"mean": 5.485, "standard_error": 0.054, "cells": 6}, "mean_bond_length_angstrom": {"mean": 2.123, "standard_error": 0.004, "cells": 6}, "formation_energy_ev_per_atom": {"mean": -1.9, "standard_error": 0.009, "cells": 6}, "reuss_lower_bound_on_youngs_modulus_gpa": 95.91, "neighbours": {"In": {"O": {"number": 5.63, "median_distance_angstrom": 2.157}}, "O": {"In": {"number": 3.322, "median_distance_angstrom": 2.157}, "Si": {"number": 0.23, "median_distance_angstrom": 1.634}}, "Si": {"O": {"number": 4.0, "median_distance_angstrom": 1.634}}}, "notes_on_the_results": {"remarks": ["1 of the 6 melts showed Bragg peaks at first, and ended amorphous only when cooled again, faster.", "Cell 3 gave no elastic constants. They came out unstable, which this method's noise can cause.", "HSE06's highest filled and lowest empty levels at Γ, which may be a defect's, lie 1.96, 2.17, 2.41, 2.27 eV apart in the cells. It puts the six levels on each side of the gap 1.06 eV further apart, on average, than r²SCAN does.", "No Tauc gap is given, since the fitted line ends below the cells' lowest transitions.", "The cells' own indices are 2.149, 2.152, 2.124, 2.154, and those cells' mean density is 6.562 g/cm³."]}, "run_times": ["melt and quench on the learned potential PET-MAD-S 1.6, 2 runs (99 atoms): 2,994 to 3,432 s each on 16 vCPUs (AMD EPYC).", "melt and quench on the learned potential PET-MAD-S 1.6 (99 atoms): 9,247 s on 4 vCPUs (AMD EPYC).", "r²SCAN response to a field in our DFT code, 4 runs (99 to 102 atoms): 25 to 28 s each on one H100."]}